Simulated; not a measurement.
{"formula": "Y2Pd5Au", "space_group": "I4/mmm", "property": "plasma frequency and Fermi velocity", "method": {"name": "r²SCAN", "program": "The DFT code and BoltzTraP2 26.3.1", "known_error": "In our tests on 28 metals, its plasma frequencies missed the measured ones by 13% in the median and were mostly too high, most of all in the magnets Fe and FeSn, at 1.7 and 2.6 times the measured."}, "notes": ["BoltzTraP2 interpolated the bands from 150 irreducible k-points. The sums over the Fermi surface are at 300 K, without spin–orbit coupling. The plasma frequency is Drude's, unscreened. All electrons are taken to have one mean free path λ, which isn't calculated. Correlations that make electrons heavier are left out.", "The remaining notes are on the crystal's structure and ground state.", "The crystal lies 7 meV per atom above another structure of this formula, one from Alexandria in space group Pbam."], "values": {"plasma_frequency_eV": 4.2, "rms_fermi_velocity_1e5_m_per_s": 8.1, "resistivity_times_mean_free_path_1e-16_ohm_m2": 23.5, "lowest_plasma_frequency_eV": 4.19, "highest_plasma_frequency_eV": 4.23, "resistivity_times_mean_free_path_along_best_axis_1e-16_ohm_m2": 23.3, "resistivity_times_mean_free_path_along_worst_axis_1e-16_ohm_m2": 23.6}, "structure": {"cell": {"a": 5.883, "c": 8.064}, "sites": [["Y", "4c", 0, 0.5, 0], ["Pd", "2a", 0, 0, 0], ["Pd", "8f", 0.25, 0.25, 0.25], ["Au", "2b", 0, 0, 0.5]], "relaxed_in": "r²SCAN", "starting_structure": "a calculated one from the Open Quantum Materials Database"}, "ground_state": {"method": "r²SCAN", "program": "dft", "energy_above_hull_meV_per_atom": 7, "magnetic_order": "none"}, "notes_on_the_results": {"notes": ["The plasma frequency is 4.19 eV in the ab plane and 4.23 along c, with a root mean square of 4.20. On their own k-mesh, these sums have 0.18 states per eV and atom at the Fermi level.", "The resistivity times λ is 23.6 × 10⁻¹⁶ Ω m² in the ab plane and 23.3 along c, with a harmonic mean of 23.5."]}, "run_times": {"this_property": ["r²SCAN single point with band energies, 2 runs (8 atoms, 7×7×7 k-mesh): 13 s (bands at 59 k-points) and 18 s (bands at 150 k-points) on 4 vCPUs (AMD EPYC).", "r²SCAN single point with band energies (8 atoms, 7×7×7 k-mesh, bands at 320 k-points): 12 s on 16 vCPUs (AMD EPYC).", "BoltzTraP2, band interpolation and Boltzmann transport, 2 runs (8 atoms, 3 bands): 7 s (150 irreducible k-points) and 8 s (59 irreducible k-points) on 4 vCPUs (AMD EPYC).", "Together these used 6.3 vCPU-minutes."]}}